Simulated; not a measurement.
{"formula": "Zr3Cr2Mn7", "space_group": "R-3m", "property": "electric field gradients and quadrupole couplings", "method": {"name": "r²SCAN", "program": "dft", "known_error": "In our tests on 74 crystals, none a known magnet or with a U, 83 quadrupole couplings lay typically 10% from the measured ones, but small ones can be far off, and in four salts with nearly degenerate d orbitals Fe's Mössbauer splittings were mostly 1.6 to 3 times too large."}, "notes": ["The gradients are for atoms at rest. Vzz is the tensor's principal value of largest size. A coupling is the size of eQVzz/h, for the isotope's tabulated quadrupole moment Q (Stone, IAEA, INDC(NDS)-0833, 2021). A site's number counts its element's sites in the structure's order.", "The gradients are those of the magnetic state, whose order, uneven filling of the orbitals or slight distortion can give a site a gradient or an asymmetry that the structure's symmetry forbids. Where it makes a site's atoms differ, the largest is given. An NQR line leaves out the hyperfine field of that order, which would split it.", "The remaining notes are on the crystal's structure and ground state.", "r²SCAN puts the magnetic metals Cr, Fe and Co too low in energy beside many of their compounds, so one that has been made can seem unstable, most of all where that element is among its competing phases.", "r²SCAN can give a metal moments that are too large, or that the real one lacks, and can choose the wrong order.", "r²SCAN's large moments on Mn made several metals' volumes over 5% too large in our tests."], "caution": "Some of these results are doubtful; see the notes after them.", "structure": {"cell": {"a": 5.276, "c": 24.026}, "sites": [["Zr", "3a", 0, 0, 0], ["Zr", "6c", 0, 0, 0.1428], ["Cr", "6c", 0, 0, 0.3337], ["Mn", "3b", 0, 0, 0.5], ["Mn", "18h", 0.1646, 0.8354, 0.2493]], "relaxed_in": "r²SCAN", "starting_structure": "a calculated one from the Alexandria database"}, "values": {"sites": {"Zr1": {"Vzz_1e21_V_per_m2": 0.72, "asymmetry": 0.0, "isotope": "91Zr", "quadrupole_coupling_size_MHz": 3.05, "highest_NQR_line_MHz": 0.914}, "Zr2": {"Vzz_1e21_V_per_m2": -2.44, "asymmetry": 0.0, "isotope": "91Zr", "quadrupole_coupling_size_MHz": 10.4, "highest_NQR_line_MHz": 3.11}, "Cr": {"Vzz_1e21_V_per_m2": -3.68, "asymmetry": 0.0, "isotope": "53Cr", "quadrupole_coupling_size_MHz": 13.4, "highest_NQR_line_MHz": 6.68}, "Mn1": {"Vzz_1e21_V_per_m2": -2.66, "asymmetry": 0.0, "Vzz_axis": "along c", "isotope": "55Mn", "quadrupole_coupling_size_MHz": 21.2, "highest_NQR_line_MHz": 6.37}, "Mn2": {"Vzz_1e21_V_per_m2": -2.96, "asymmetry": 0.23, "Vzz_axis": "at 62° to its shortest bond (to Mn)", "isotope": "55Mn", "quadrupole_coupling_size_MHz": 23.6, "highest_NQR_line_MHz": 7.0}}}, "ground_state": {"method": "r²SCAN", "program": "dft", "energy_above_hull_meV_per_atom": 101, "magnetic_order": "ferrimagnetic"}, "notes_on_the_results": {"notes": ["By Löwdin's projections, Mn1's d orbitals hold 5.64 electrons, and dxy + dx²−y² − (dxz + dyz)/2 − dz² is 0.00, with z along the axis of Vzz; Mn2's d orbitals hold 5.71 electrons, and dxy + dx²−y² − (dxz + dyz)/2 − dz² is −0.07, with z along the axis of Vzz. These counts move charge from anions to cations, so they compare only between sites with like neighbours, and to about 0.03 electron. A positive imbalance makes Vzz more positive, but uneven p orbitals, which aren't counted, often outweigh it.", "At Zr1, Zr2 and Cr, a coarser mesh of k-points may change the gradient by up to a quarter, or by 0.04 × 10²¹ V/m² where it is small."]}, "run_times": {"this_property": ["r²SCAN single point with electric field gradients, 2 runs (12 atoms, spin-polarised): 27 s (500 k-points) and 75 s (1,323 k-points) on 16 vCPUs.", "r²SCAN single point (12 atoms, 500 k-points, spin-polarised): 32 s on 16 vCPUs (AMD EPYC).", "Together these used 36 vCPU-minutes."]}}